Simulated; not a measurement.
{"material": "amorphous SiO₂/largely crystalline HfO₂ with an oxide layer of 50% Mg and 50% W, at 3.6×10¹⁴ cations/cm²", "family": "thinner and thicker dipole layers between amorphous silica and largely crystalline hafnia", "design": {"dopant": "Mg", "codopant": "W", "share": 50, "cations": 4}, "added_cations_1e14_per_cm2": {"Mg": 1.81, "W": 1.81}, "method": "Learned potentials made this structure. NEP89 quenched the two films, and PET-MAD relaxed them, and then, with every mass set to 25 u, melted the middle of the stack at 5000 K, held it at 3200 K for 4.5 ps, cooled it to 1400 K in 9 ps and then to 100 K, and relaxed it. r²SCAN at 500 eV (PAW, Γ point, dipole correction) then relaxed it for up to 12 steps, towards 0.12 eV/Å. Atoms tagged 0 stayed where the potentials put them, and those tagged 2 moved as one body. The undoped stacks' and crystalline oxides' values were calculated beforehand in the DFT code, with the same PAW files. A threshold shift is the vacuum step of a blank, which is the same stack with a layer of HfO₂, less this stack's. The blank's layer has as many cations as this one. What HSE06 adds to the blank is taken from a blank with eight. No cell was tested for whether bonds still join the silica to the hafnia.", "check_against_measurements": "At this dose the method failed its check. With La, Al and Y, mean shifts from the blank were 0.165 V off, where predicting no shift gives 0.166, though the three came out in the measured order. From the stack with no layer, which wasn't the check's zero, they were 0.05 V off. The measured values were interpolated or scaled from other doses, and the other elements and quantities are unchecked at this one. Measured with Mg alone, in other stacks: −0.2 V (Ritzenthaler et al., ICICDT 2015) and −0.5 V (Sato et al., VLSI Symposium 2008), both at unknown doses. No measured shift was compared for W.", "limits": "There is no silicon channel, gate metal or fixed charge, and the layer was put at the interface by hand. The potentials have no explicit long-range electrostatics. PET-MAD's energies favour large dipoles more than r²SCAN's do, so it probably exaggerates differences between layers. The slab's free faces can set its gap. The melt's height is fixed by an assumed volume for each oxide, which the added thickness mostly repeats.", "note": "This is one small glass. Its step scatters from glass to glass by 0.6 to 1.2 V, depending on the layer, so only the mean of many is a prediction. A state's shares are as the DFT code divides it among the atoms, and another division would give other shares.", "zero_of_the_shifts": "The blank only adds HfO₂ to HfO₂, which should shift nothing, yet its vacuum step lies 0.21 ± 0.05 V from that of the stack with no layer, for an unknown cause. So the zero of these shifts is unsure by about that much, and those from the blank were mostly more negative than the measured ones.", "threshold_shift_of_all_cells_V": {"mean": -0.209, "standard_error": 0.069, "cells": 128, "mean_from_the_stack_with_no_layer": 0.004}, "r2SCAN": {"vacuum_step_hafnia_less_silica_eV": -1.265, "slab_gap_eV": 3.061, "highest_filled_state_shares": {"Si": 0.05, "O": 0.94, "Hf": 0.0, "W": 0.01, "Mg": 0.01}, "lowest_empty_state_shares": {"Si": 0.0, "O": 0.39, "Hf": 0.08, "W": 0.53, "Mg": 0.0}, "threshold_shift_V": 0.577, "largest_force_left_eV_per_angstrom": 0.818, "dopants": {"Mg": {"effective_coordination_number": 4.26, "oxygen_bond_angstrom": 2.001, "share_of_its_oxygens_on_Si": 0.56, "share_of_its_oxygens_on_Hf": 0.56}, "W": {"effective_coordination_number": 4.75, "oxygen_bond_angstrom": 1.843, "share_of_its_oxygens_on_Si": 0.2, "share_of_its_oxygens_on_Hf": 0.7}}, "Si_O_Si_bridges": 44, "oxygens_on_one_Si": 8, "O_O_bonds": 0}, "structure_from_the_learned_potentials": {"cell_angstrom": [10.5, 10.5, 28.0], "elements": "Si O O O O O O O O O Si O Si O O Si Si Si O O O O Si O O O O O Si O O Si O O O Si Si O O O O O O O O Si O Si O O Si Si Si O Si Si Si Si O O Si O O Si O O O Si O O Si O O O Hf Hf Hf O O Hf Hf O O O O Hf O O O Hf O O Hf O O O Hf O O Hf Hf Hf O Hf O O O O Hf O Hf O O O Hf Hf O O O O Hf O Hf O Hf O O O O Hf O O O O O O O Hf O O O O Hf Hf O W O O O Mg W O O O O Mg", "tags": "101111111000101100001001001001001111110001001000101111111000110011000111211211111111222211121212121221211221222221112122212122121222112111211222111111111111", "positions_angstrom": [[6.422, 4.045, 11.112], [1.604, 3.578, 8.71], [9.197, 1.746, 9.272], [10.041, 3.853, 10.467], [8.035, 6.743, 10.089], [8.084, 10.18, 10.334], [5.775, 2.737, 11.796], [5.181, 4.948, 10.649], [3.85, 1.702, 10.02], [5.848, 6.997, 9.073], [1.526, 3.075, 7.177], [8.261, 9.441, 5.446], [8.819, 2.84, 10.36], [1.726, 1.472, 7.112], [8.649, 7.283, 12.637], [2.662, 4.735, 14.897], [8.939, 3.014, 6.092], [4.393, 4.19, 7.119], [9.164, 0.213, 7.569], [5.529, 4.785, 6.061], [3.622, 1.704, 12.731], [5.599, 0.946, 6.275], [9.341, 0.075, 5.952], [0.764, 9.119, 13.581], [7.541, 5.536, 7.63], [2.897, 3.779, 6.514], [1.07, 1.159, 13.022], [0.413, 10.182, 5.69], [8.28, 0.438, 8.89], [2.1, 6.99, 12.334], [4.138, 5.215, 8.352], [7.196, 8.347, 6.078], [1.562, 5.408, 10.332], [7.348, 4.986, 12.061], [0.655, 10.186, 10.793], [8.124, 0.406, 11.835], [1.474, 9.332, 9.62], [3.855, 7.96, 14.105], [1.435, 9.415, 7.93], [3.192, 10.084, 6.041], [8.231, 4.339, 5.389], [6.967, 0.302, 12.955], [5.116, 2.912, 7.815], [6.744, 0.899, 8.604], [6.044, 7.128, 12.243], [7.1, 5.345, 6.071], [7.702, 2.66, 7.116], [7.386, 6.855, 8.574], [2.955, 9.659, 10.149], [7.171, 6.848, 5.39], [1.144, 3.908, 10.232], [4.67, 6.056, 9.585], [0.479, 10.254, 12.445], [7.431, 3.58, 9.935], [4.183, 0.092, 9.764], [7.623, 6.585, 11.709], [4.65, 1.63, 11.485], [1.708, 10.411, 6.673], [7.702, 8.119, 7.608], [9.097, 1.572, 5.3], [2.139, 2.368, 12.868], [9.027, 6.041, 18.198], [4.488, 10.1, 8.27], [6.295, 1.896, 7.413], [1.096, 7.813, 9.918], [8.512, 1.99, 11.714], [5.653, 8.899, 6.096], [4.717, 10.113, 6.661], [10.487, 3.394, 6.603], [1.826, 3.114, 11.47], [2.062, 6.833, 10.794], [3.583, 7.006, 10.224], [4.78, 5.921, 22.699], [1.224, 6.001, 18.895], [5.163, 5.986, 17.214], [6.218, 9.424, 21.173], [10.396, 2.464, 17.48], [5.709, 2.147, 15.496], [1.264, 9.453, 19.109], [6.905, 0.34, 14.941], [2.57, 7.73, 18.562], [9.069, 2.455, 19.026], [9.211, 0.899, 17.03], [5.571, 9.589, 15.363], [2.338, 5.923, 22.648], [0.968, 2.423, 21.167], [10.03, 9.422, 22.699], [5.104, 0.674, 20.881], [3.785, 5.877, 18.714], [2.441, 0.519, 18.544], [9.723, 7.566, 15.754], [10.352, 7.673, 20.885], [5.22, 9.312, 17.34], [5.105, 7.672, 20.886], [3.978, 7.693, 16.997], [10.354, 4.174, 20.883], [10.148, 9.529, 16.643], [2.338, 2.423, 22.641], [6.531, 5.876, 19.014], [8.884, 4.171, 22.276], [6.221, 2.422, 21.178], [7.869, 4.176, 18.446], [10.03, 5.922, 22.699], [7.805, 7.587, 18.632], [6.647, 0.618, 17.144], [5.104, 4.171, 20.885], [2.379, 0.67, 20.686], [1.505, 5.886, 15.086], [0.969, 5.924, 21.173], [2.338, 9.426, 22.646], [3.632, 4.17, 22.274], [7.589, 2.425, 22.655], [7.632, 4.168, 20.692], [9.016, 3.817, 16.871], [2.5, 4.306, 18.479], [0.189, 6.165, 16.846], [7.631, 0.678, 20.692], [1.375, 2.403, 19.004], [7.631, 7.672, 20.691], [4.779, 9.422, 22.697], [3.632, 0.671, 22.271], [3.958, 2.912, 18.214], [6.218, 5.921, 21.175], [6.154, 4.075, 17.219], [3.633, 7.671, 22.275], [7.588, 9.426, 22.646], [6.554, 9.44, 19.057], [2.382, 4.174, 20.687], [1.193, 7.928, 17.086], [8.883, 7.672, 22.275], [10.032, 2.421, 22.696], [10.352, 0.672, 20.881], [8.621, 9.825, 15.235], [1.071, 4.155, 17.061], [4.779, 2.42, 22.7], [3.559, 4.755, 16.279], [9.037, 9.212, 18.286], [8.011, 0.617, 18.64], [7.589, 5.924, 22.648], [9.355, 10.187, 12.599], [1.145, 0.594, 16.987], [2.381, 7.672, 20.691], [0.969, 9.423, 21.171], [8.884, 0.672, 22.276], [5.783, 6.285, 15.081], [5.415, 2.214, 17.271], [5.21, 0.117, 11.059], [3.768, 5.206, 13.69], [4.167, 0.741, 17.266], [9.281, 8.458, 13.932], [4.888, 6.664, 13.627], [3.746, 9.408, 18.811], [6.527, 2.286, 18.912], [2.111, 3.34, 14.205], [6.498, 7.631, 17.179], [1.831, 7.592, 14.045]]}, "structure_after_r2SCAN": {"cell_angstrom": [10.5, 10.5, 28.0], "elements": "Si O O O O O O O O O Si O Si O O Si Si Si O O O O Si O O O O O Si O O Si O O O Si Si O O O O O O O O Si O Si O O Si Si Si O Si Si Si Si O O Si O O Si O O O Si O O Si O O O Hf Hf Hf O O Hf Hf O O O O Hf O O O Hf O O Hf O O O Hf O O Hf Hf Hf O Hf O O O O Hf O Hf O O O Hf Hf O O O O Hf O Hf O Hf O O O O Hf O O O O O O O Hf O O O O Hf Hf O W O O O Mg W O O O O Mg", "tags": "101111111000101100001001001001001111110001001000101111111000110011000111211211111111222211121212121221211221222221112122212122121222112111211222111111111111", "positions_angstrom": [[6.521, 3.891, 11.123], [1.604, 3.578, 8.71], [9.286, 1.674, 9.282], [10.153, 3.776, 10.549], [8.158, 6.628, 9.992], [8.228, 9.994, 10.19], [5.874, 2.582, 11.808], [5.333, 4.761, 10.52], [3.937, 1.564, 10.04], [5.848, 6.997, 9.073], [1.526, 3.075, 7.177], [8.261, 9.441, 5.446], [8.986, 2.707, 10.438], [1.726, 1.472, 7.112], [8.903, 6.969, 12.548], [2.876, 4.661, 14.621], [8.939, 3.014, 6.092], [4.393, 4.19, 7.119], [9.164, 0.213, 7.569], [5.529, 4.785, 6.061], [3.722, 1.472, 12.702], [5.599, 0.946, 6.275], [9.341, 0.075, 5.952], [0.86, 9.237, 13.959], [7.541, 5.536, 7.63], [2.897, 3.779, 6.514], [1.147, 1.027, 12.956], [0.413, 10.182, 5.69], [8.28, 0.438, 8.89], [1.739, 7.494, 12.297], [4.138, 5.215, 8.352], [7.196, 8.347, 6.078], [1.698, 5.274, 10.722], [7.368, 4.9, 12.064], [0.854, 9.939, 10.832], [8.393, 0.132, 11.688], [1.6, 9.155, 9.572], [4.118, 7.945, 13.63], [1.435, 9.415, 7.93], [3.192, 10.084, 6.041], [8.231, 4.339, 5.389], [7.148, -0.002, 12.646], [5.116, 2.912, 7.815], [6.744, 0.899, 8.604], [6.3, 7.175, 11.895], [7.1, 5.345, 6.071], [7.702, 2.66, 7.116], [7.386, 6.855, 8.574], [3.094, 9.41, 10.108], [7.171, 6.848, 5.39], [1.247, 3.833, 10.276], [4.739, 5.968, 9.627], [0.652, 10.044, 12.485], [7.585, 3.406, 10.026], [4.239, -0.042, 9.785], [7.799, 6.441, 11.6], [4.77, 1.455, 11.479], [1.708, 10.411, 6.673], [7.702, 8.119, 7.608], [9.097, 1.572, 5.3], [2.268, 2.182, 12.758], [9.55, 5.978, 18.055], [4.488, 10.1, 8.27], [6.295, 1.896, 7.413], [1.354, 7.568, 9.663], [8.804, 1.726, 11.733], [5.653, 8.899, 6.096], [4.717, 10.113, 6.661], [10.487, 3.394, 6.603], [1.956, 2.851, 11.336], [2.098, 6.801, 10.918], [3.759, 6.75, 10.664], [5.347, 5.933, 22.093], [1.711, 6.0, 18.223], [5.674, 5.996, 16.712], [6.786, 9.436, 20.567], [10.982, 2.46, 16.876], [6.188, 2.168, 15.006], [1.772, 9.449, 18.49], [7.266, 0.326, 14.557], [3.003, 7.754, 17.88], [9.622, 2.489, 18.378], [9.714, 1.01, 16.339], [5.857, 9.657, 14.926], [2.905, 5.935, 22.042], [1.535, 2.435, 20.562], [10.598, 9.435, 22.093], [5.671, 0.686, 20.276], [4.285, 5.933, 18.196], [2.952, 0.524, 17.975], [9.788, 7.422, 15.827], [10.92, 7.685, 20.279], [5.709, 9.291, 16.867], [5.672, 7.684, 20.28], [4.472, 7.683, 16.439], [10.921, 4.186, 20.277], [10.685, 9.597, 16.018], [2.905, 2.436, 22.035], [7.045, 5.896, 18.416], [9.451, 4.184, 21.67], [6.788, 2.435, 20.572], [8.397, 4.247, 17.946], [10.598, 5.935, 22.093], [8.444, 7.658, 17.939], [7.128, 0.644, 16.681], [5.671, 4.184, 20.279], [2.947, 0.683, 20.08], [1.743, 5.833, 14.73], [1.536, 5.936, 20.567], [2.905, 9.439, 22.04], [4.199, 4.183, 21.668], [8.156, 2.438, 22.049], [8.199, 4.181, 20.086], [9.738, 4.136, 16.379], [3.091, 4.327, 17.909], [0.474, 5.922, 16.482], [8.199, 0.69, 20.086], [1.911, 2.403, 18.419], [8.198, 7.685, 20.085], [5.346, 9.434, 22.091], [4.199, 0.683, 21.665], [4.582, 3.013, 17.79], [6.785, 5.934, 20.569], [6.748, 4.091, 16.638], [4.2, 7.683, 21.669], [8.156, 9.438, 22.04], [7.122, 9.418, 18.474], [2.949, 4.187, 20.081], [1.724, 8.033, 16.295], [9.45, 7.684, 21.669], [10.599, 2.434, 22.09], [10.92, 0.684, 20.275], [8.838, 9.689, 14.984], [1.73, 4.04, 16.435], [5.346, 2.432, 22.094], [4.004, 4.762, 15.835], [9.617, 9.358, 17.803], [8.595, 0.639, 18.045], [8.156, 5.936, 22.042], [9.552, 9.809, 12.458], [1.651, 0.664, 16.429], [2.948, 7.685, 20.085], [1.536, 9.435, 20.565], [9.451, 0.684, 21.67], [6.024, 6.22, 14.566], [5.944, 2.264, 16.786], [5.295, -0.055, 11.037], [3.842, 5.194, 13.279], [4.678, 0.819, 16.818], [9.332, 8.113, 13.926], [5.063, 6.586, 13.158], [4.224, 9.391, 18.251], [7.095, 2.344, 18.374], [2.306, 3.236, 14.004], [6.989, 7.626, 16.606], [2.169, 7.713, 14.181]]}, "run_times": ["melt and quench of 2 cells with the learned potential PET-MAD, 64 runs (156 atoms): 2,168 to 6,032 s each on 4 vCPUs (AMD EPYC, Intel Xeon).", "r²SCAN relaxation, 128 runs (156 atoms): 76 to 901 s each on 16 vCPUs (AMD EPYC, Intel Xeon).", "HSE06 single point, 4 runs (156 atoms): 387 to 695 s each on 16 vCPUs (AMD EPYC)."]}